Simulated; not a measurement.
{"formula": "Ga2O3", "crystal": "α-Ga2O3", "space_group": "R-3c", "property": "how much a point defect lowers the lattice thermal conductivity", "of": {"defect": "In on Ga's site", "site": "12c (0, 0, 0.1448)", "charge": 0, "unpaired_electrons": 0, "guest's_distance_from_that_site_in_r²SCAN_Å": 0.08, "masses_amu": {"In": 114.8, "Ga": 69.7}, "1e20_per_cm3_as_percent_of_the_atoms": 0.097}, "series": ["Defects on Ga's site in α-Ga2O3, at a charge of 0, as scatterers of heat", "In on Ga's site in α-Ga2O3, at each charge, as a scatterer of heat", "In on Ga's site in different crystals, at a charge of 0, as a scatterer of heat"], "method": {"programs": "VASP 6.6.1 for the forces, phono3py 4.13 for three-phonon scattering and the Boltzmann equation, FourPhonon 1.3 for four-phonon scattering, and our own scripts for the sum over the three lowest branches, isotope scattering (by Tamura's formula), relaxations, force constants and T-matrix", "steps": ["The defect's spin and starting structure were taken from a separate search of ours in VASP, among several structures.", "It was relaxed in r²SCAN in supercells of 80 and 160 sites, and from r²SCAN's structure in HSE06 and in PBEsol in 80, each at that method's own lattice constants. Its distances and stretching constants are given for the large supercell in r²SCAN, and for the small one in the other two.", "In each of those, force constants were calculated for the guest and its first neighbours, and for any far-moved or spin-bearing atoms and their neighbours, by moves of ±0.02 Å, with symmetry used for equivalent atoms. In r²SCAN's small supercell that was done for the nearest 11 atoms, out to about the second neighbours, and every method takes the outer ones' part from there. HSE06 and PBEsol take the change from the small supercell to the large one from r²SCAN. Further out, to about 8 Å, the change in the force constants comes from the defect's strain and the pure crystal's third-order constants.", "Each phonon's rate of scattering is the T-matrix's, which holds to all orders for one defect in an endless crystal (after Mingo and others, 2010). It's averaged over the defect's orientations, multiplied by the concentration, and added to the phonon's other rates. A rate that is given for a frequency is a weighted mean over the phonons within about 12% of it, each scaled to it as the fourth power (or within about 20% and as the square, for the pure crystal's). So near a sharp resonance it can be far from the rate at that very frequency. Mass and bonds interfere, so their separate parts don't add up to the whole. A resonance here is a frequency at which one scattering channel's phase shift rises through an odd multiple of π/2, where that channel scatters as strongly as it can. It may be sharp or very broad, and is counted only if the shift goes on by at least 0.1π before it falls back. The shifts are found with the crystal's spectrum smoothed over about 0.2% of its highest frequency, so a resonance that needs a sharper feature of that spectrum, such as a flat band's edge, isn't counted. In 200 tests on coarser grids of frequencies and wavevectors, 96% gave the same result within 3%. In the others the lowest resonance moved by up to 60%, or was found on only one grid.", "The pure crystal was relaxed in each method, at 0 K and with no thermal expansion. HSE06's was relaxed in r²SCAN with the hybrid's change in the forces and stress added, as found in a supercell of 80 atoms.", "Its harmonic force constants come from moving each atom by ±0.02 Å, in r²SCAN in a supercell of 160 atoms. HSE06's and PBEsol's are those, plus the method's own difference from r²SCAN in 80 atoms. Each supercell has one k-point, away from Γ, and a cutoff of 420 eV. The dipoles' long-range part has VASP's Born charges in PBEsol, and the electronic permittivity in r²SCAN from our DFT code. It's multiplied by 1.05 in HSE06 and 0.90 in PBEsol, as fitted to their distant force constants.", "Its third- and fourth-order constants were fitted to the forces in small, randomly shaken supercells, in r²SCAN and in PBEsol. HSE06 has no fit of its own. It takes r²SCAN's, with the third order multiplied by 0.96, the ratio of the two methods' cubic forces in one shaken supercell.", "The conductivity is the lattice's alone, with three-phonon, four-phonon and natural isotope scattering, and is a mean over directions unless one is named. Relaxation times were summed over a mesh of 2,535 wavevectors, except in the three lowest branches, which our own script summed over 6,000 distinct ones that crowd towards Γ. There the three- and four-phonon rates are interpolated, with the three-phonon ones near Γ calculated on meshes two and four times as fine. For longer waves than were calculated, both are taken to fall as the square of the frequency. What the full solution of the Boltzmann equation adds to the relaxation times' result was taken from a mesh of 441 wavevectors, and the tunnelling between branches was added."], "known_error": "This method missed our pass mark against measurements at 300 K. For 11 impurities that give few free carriers, r²SCAN's added thermal resistivity is typically off by a factor of 1.6, either way, where the mark was 1.5. The worst three are off by 2.5 to 3, and the conductivity itself typically by 22%. Of 21 pairs of their samples that differ clearly, 15 are in the right order. A twelfth impurity gave no result. No oxide is in that check. The change in the force constants is cut off beyond the nearest atoms, in every method alike. Against r²SCAN's own forces for a frozen sound wave, on ten dopants, that put the bonds' part of the scattering off by about 10% in the middle of the acoustic band, and by a typical factor of 1.5 (2.7 at worst) at the lowest frequencies tested, either way. Against published calculations of 12 defects, r²SCAN's added resistivity is within 40% for nine. For three shallow dopants it's about two to four times smaller than theirs, which we haven't explained."}, "results": {"r²SCAN": {"mean_conductivity_at_300_K_W_per_m_K": {"pure": 16.2, "1e17 per cm³": 16.2, "1e18 per cm³": 16.2, "1e19 per cm³": 16.1, "1e20 per cm³": 15.4, "1e21 per cm³": 12.0}, "defects_per_cm3_that_lower_it_by": {"a tenth": 2.3e+20, "half": "over 1e21"}, "with_1e20_defects_per_cm3": {"fall_at_300_K_percent": 5.0, "added_thermal_resistivity_at_300_K_m_K_per_kW": 3.3, "conductivity_at_300_K_with_part_of_the_scattering_W_per_m_K": {"the change of mass alone": 15.7, "the change of the bonds alone": 15.8}, "other_conductivities_W_per_m_K": {"across c, at 300 K": {"pure": 16.4, "with_defects": 15.7}, "along c, at 300 K": {"pure": 15.7, "with_defects": 14.7}, "at 200 K": {"pure": 28.0, "with_defects": 25.6}, "at 400 K": {"pure": 11.6, "with_defects": 11.2}, "at 600 K": {"pure": 7.45, "with_defects": 7.3}, "with boundaries that limit free paths to 20 nm, at 300 K": {"pure": 5.98, "with_defects": 5.74}, "with boundaries that limit free paths to 100 nm, at 300 K": {"pure": 9.24, "with_defects": 8.74}, "with boundaries that limit free paths to 1000 nm, at 300 K": {"pure": 13.1, "with_defects": 12.4}}, "below_which_half_of_the_heat_is_carried_by_relaxation_times_at_300_K": {"frequency_THz": {"pure": 2.6}, "free_path_nm": {"pure": 65}}, "mean_scattering_rates_of_phonons_at_300_K_per_ns": {"1.5 THz": {"by_the_defects": 0.27, "by_their_mass_alone": 0.12, "by_their_bonds_alone": 0.14, "in_the_pure_crystal": 40}, "2 THz": {"by_the_defects": 1.1, "by_their_mass_alone": 0.47, "by_their_bonds_alone": 0.47, "in_the_pure_crystal": 70}, "3 THz": {"by_the_defects": 13, "by_their_mass_alone": 5.4, "by_their_bonds_alone": 3.4, "in_the_pure_crystal": 180}, "4 THz": {"by_the_defects": 49, "by_their_mass_alone": 28, "by_their_bonds_alone": 18, "in_the_pure_crystal": 370}, "6 THz": {"by_the_defects": 26, "by_their_mass_alone": 20, "by_their_bonds_alone": 10, "in_the_pure_crystal": 420}, "8 THz": {"by_the_defects": 43, "by_their_mass_alone": 21, "by_their_bonds_alone": 27, "in_the_pure_crystal": 850}}}, "lowest_resonance": {"frequency_THz": 4.1}, "the_guest's_neighbours": [{"to": "3 O", "distance_Å": 2.06, "stretching_constant_eV_per_Å2": 10.7}, {"to": "3 O", "distance_Å": 2.21, "stretching_constant_eV_per_Å2": 4.3}], "Ga's_neighbours_in_the_pure_crystal": [{"to": "3 O", "distance_Å": 1.93, "stretching_constant_eV_per_Å2": 6.8}, {"to": "3 O", "distance_Å": 2.07, "stretching_constant_eV_per_Å2": 1.5}], "principal_stiffnesses_against_moving_that_atom_alone_eV_per_Å2": {"In": [17.6, 24.7, 24.7], "Ga in the pure crystal": [15.2, 19.5, 19.5]}}, "HSE06": {"mean_conductivity_at_300_K_W_per_m_K": {"pure": 14.6, "1e17 per cm³": 14.6, "1e18 per cm³": 14.6, "1e19 per cm³": 14.5, "1e20 per cm³": 14.0, "1e21 per cm³": 11.2}, "defects_per_cm3_that_lower_it_by": {"a tenth": 2.9e+20, "half": "over 1e21"}, "with_1e20_defects_per_cm3": {"fall_at_300_K_percent": 4.2, "added_thermal_resistivity_at_300_K_m_K_per_kW": 3.0, "conductivity_at_300_K_with_part_of_the_scattering_W_per_m_K": {"the change of mass alone": 14.1, "the change of the bonds alone": 14.3}, "other_conductivities_W_per_m_K": {"across c, at 300 K": {"pure": 14.7, "with_defects": 14.1}, "along c, at 300 K": {"pure": 14.4, "with_defects": 13.6}, "at 200 K": {"pure": 24.8, "with_defects": 23.0}, "at 400 K": {"pure": 10.4, "with_defects": 10.1}, "at 600 K": {"pure": 6.83, "with_defects": 6.72}, "with boundaries that limit free paths to 20 nm, at 300 K": {"pure": 5.68, "with_defects": 5.49}, "with boundaries that limit free paths to 100 nm, at 300 K": {"pure": 8.57, "with_defects": 8.18}, "with boundaries that limit free paths to 1000 nm, at 300 K": {"pure": 11.9, "with_defects": 11.4}}, "below_which_half_of_the_heat_is_carried_by_relaxation_times_at_300_K": {"frequency_THz": {"pure": 2.6}, "free_path_nm": {"pure": 58}}, "mean_scattering_rates_of_phonons_at_300_K_per_ns": {"1.5 THz": {"by_the_defects": 0.29, "by_their_mass_alone": 0.12, "by_their_bonds_alone": 0.15, "in_the_pure_crystal": 47}, "2 THz": {"by_the_defects": 1.1, "by_their_mass_alone": 0.5, "by_their_bonds_alone": 0.52, "in_the_pure_crystal": 82}, "3 THz": {"by_the_defects": 12, "by_their_mass_alone": 6.2, "by_their_bonds_alone": 3.9, "in_the_pure_crystal": 220}, "4 THz": {"by_the_defects": 44, "by_their_mass_alone": 27, "by_their_bonds_alone": 18, "in_the_pure_crystal": 420}, "6 THz": {"by_the_defects": 25, "by_their_mass_alone": 20, "by_their_bonds_alone": 11, "in_the_pure_crystal": 470}, "8 THz": {"by_the_defects": 48, "by_their_mass_alone": 20, "by_their_bonds_alone": 33, "in_the_pure_crystal": 980}}}, "lowest_resonance": {"frequency_THz": 4.1}, "the_guest's_neighbours": [{"to": "3 O", "distance_Å": 2.05, "stretching_constant_eV_per_Å2": 10.7}, {"to": "3 O", "distance_Å": 2.2, "stretching_constant_eV_per_Å2": 4.2}], "Ga's_neighbours_in_the_pure_crystal": [{"to": "3 O", "distance_Å": 1.92, "stretching_constant_eV_per_Å2": 6.3}, {"to": "3 O", "distance_Å": 2.08, "stretching_constant_eV_per_Å2": 1.1}], "principal_stiffnesses_against_moving_that_atom_alone_eV_per_Å2": {"In": [17.8, 24.8, 24.8], "Ga in the pure crystal": [14.7, 19.1, 19.1]}}, "PBEsol": {"mean_conductivity_at_300_K_W_per_m_K": {"pure": 15.1, "1e17 per cm³": 15.1, "1e18 per cm³": 15.1, "1e19 per cm³": 15.0, "1e20 per cm³": 14.4, "1e21 per cm³": 11.3}, "defects_per_cm3_that_lower_it_by": {"a tenth": 2.5e+20, "half": "over 1e21"}, "with_1e20_defects_per_cm3": {"fall_at_300_K_percent": 4.8, "added_thermal_resistivity_at_300_K_m_K_per_kW": 3.3, "conductivity_at_300_K_with_part_of_the_scattering_W_per_m_K": {"the change of mass alone": 14.6, "the change of the bonds alone": 14.8}, "other_conductivities_W_per_m_K": {"across c, at 300 K": {"pure": 15.4, "with_defects": 14.8}, "along c, at 300 K": {"pure": 14.4, "with_defects": 13.5}, "at 200 K": {"pure": 26.0, "with_defects": 23.9}, "at 400 K": {"pure": 10.8, "with_defects": 10.4}, "at 600 K": {"pure": 6.99, "with_defects": 6.86}, "with boundaries that limit free paths to 20 nm, at 300 K": {"pure": 5.72, "with_defects": 5.51}, "with boundaries that limit free paths to 100 nm, at 300 K": {"pure": 8.75, "with_defects": 8.3}, "with boundaries that limit free paths to 1000 nm, at 300 K": {"pure": 12.3, "with_defects": 11.6}}, "below_which_half_of_the_heat_is_carried_by_relaxation_times_at_300_K": {"frequency_THz": {"pure": 2.5}, "free_path_nm": {"pure": 62}}, "mean_scattering_rates_of_phonons_at_300_K_per_ns": {"1.5 THz": {"by_the_defects": 0.31, "by_their_mass_alone": 0.14, "by_their_bonds_alone": 0.15, "in_the_pure_crystal": 43}, "2 THz": {"by_the_defects": 1.2, "by_their_mass_alone": 0.57, "by_their_bonds_alone": 0.52, "in_the_pure_crystal": 75}, "3 THz": {"by_the_defects": 18, "by_their_mass_alone": 7.9, "by_their_bonds_alone": 4.1, "in_the_pure_crystal": 200}, "4 THz": {"by_the_defects": 43, "by_their_mass_alone": 26, "by_their_bonds_alone": 18, "in_the_pure_crystal": 380}, "6 THz": {"by_the_defects": 24, "by_their_mass_alone": 20, "by_their_bonds_alone": 8.6, "in_the_pure_crystal": 420}, "8 THz": {"by_the_defects": 49, "by_their_mass_alone": 18, "by_their_bonds_alone": 37, "in_the_pure_crystal": 940}}}, "lowest_resonance": {"frequency_THz": 3.9}, "the_guest's_neighbours": [{"to": "3 O", "distance_Å": 2.06, "stretching_constant_eV_per_Å2": 10.2}, {"to": "3 O", "distance_Å": 2.21, "stretching_constant_eV_per_Å2": 4.1}], "Ga's_neighbours_in_the_pure_crystal": [{"to": "3 O", "distance_Å": 1.93, "stretching_constant_eV_per_Å2": 6.1}, {"to": "3 O", "distance_Å": 2.08, "stretching_constant_eV_per_Å2": 1.3}], "principal_stiffnesses_against_moving_that_atom_alone_eV_per_Å2": {"In": [16.4, 23.2, 23.2], "Ga in the pure crystal": [13.8, 18.0, 18.0]}}}, "agreement": "At 300 K, 1e20 of these defects per cm³ lower the mean conductivity by 5% in r²SCAN, 4.2% in HSE06 and 4.8% in PBEsol. So the methods agree closely on the added resistivity, whose largest value is 1.11 times the smallest. Beside that of the Ga that it replaces, the guest's mean stiffness is 24% higher in r²SCAN, 27% higher in HSE06 and 27% higher in PBEsol. In every method the change of mass alone scatters more than that of the bonds. The lowest resonance is at 4.1 THz in r²SCAN, 4.1 THz in HSE06 and 3.9 THz in PBEsol.", "structure": {"host": {"cell_in_Å": {"r²SCAN": {"a": 4.996, "c": 13.465}, "HSE06": {"a": 4.986, "c": 13.454}, "PBEsol": {"a": 5.004, "c": 13.452}}, "sites_in_r²SCAN": [["Ga", "12c", 0.0, 0.0, 0.1448], ["O", "18e", 0.3033, 0.0, 0.25]], "starting_structure": "a measured one from the Crystallography Open Database"}, "the_guest's_place_in_r²SCAN_as_fractions_of_the_cell": [0.0, 0.0, 0.139], "nearby_atoms_in_r²SCAN_in_Å_from_the_guest_with_x_along_a_and_y_in_the_plane_of_a_and_b": [["In", 0.0, 0.0, 0.0], ["O", 1.07, 1.58, -0.78], ["O", -1.9, 0.14, -0.78], ["O", 0.83, -1.71, -0.78], ["O", 1.57, 0.03, 1.56], ["O", -0.81, 1.34, 1.56], ["O", -0.75, -1.37, 1.56], ["Ga", 0.0, 0.0, 2.93], ["Ga", -2.54, 1.46, 0.68], ["Ga", 0.01, -2.93, 0.68], ["Ga", 2.53, 1.47, 0.68]]}, "notes": {"on all the methods": ["These values are for this defect alone, spread at random, with no clusters or precipitates. The higher concentrations may be far more than the crystal can dissolve.", "Spin–orbit coupling is left out.", "In r²SCAN, the added resistivity at 1e20 per cm³ changes by 1.1% without the finest mesh of wavevectors, by relaxation times, and by 0.19% if the second neighbours' own force constants come from the strain alone.", "One of the pure crystal's shear moduli can be found from its long waves in two ways, which elasticity requires to agree. As speeds of sound, they differ by 13% in r²SCAN, probably from errors in the supercell's most distant force constants. ", "The pure crystal's own force constants and scattering rates were calculated once beforehand, in 842 core-hours, which the runs below leave out."]}, "run_times": ["r²SCAN relaxation in VASP (80 atoms): 1,060 s on 16 vCPUs (AMD EPYC).", "r²SCAN force constants in VASP, 2 runs (80 atoms): 755 to 3,881 s each on 16 vCPUs (AMD EPYC).", "the change in the force constants, and the supercell's stability, 4 runs: 1 to 2 s each on 4 vCPUs (AMD EPYC, Intel Xeon).", "r²SCAN relaxation in VASP (160 atoms): 1,459 s on 32 vCPUs (AMD EPYC).", "r²SCAN force constants in VASP, 3 runs (160 atoms): 1,999 to 3,795 s each on 32 vCPUs (AMD EPYC, Intel Xeon).", "the T-matrix, and the Boltzmann equation in phono3py, 3 runs: 144 to 426 s each on 16 vCPUs (AMD EPYC, Intel Xeon).", "the scattering's phase shifts, for any resonances, 3 runs: 63 to 69 s each on 16 vCPUs (Intel Xeon).", "HSE06 relaxation in VASP (80 atoms): 1,017 s on 32 vCPUs (Intel Xeon).", "HSE06 force constants in VASP, 3 runs (80 atoms): 1,886 to 2,364 s each on 32 vCPUs (AMD EPYC, Intel Xeon).", "PBEsol relaxation in VASP (80 atoms): 238 s on 16 vCPUs (AMD EPYC).", "PBEsol force constants in VASP (80 atoms): 966 s on 16 vCPUs (AMD EPYC)."]}